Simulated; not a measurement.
{"formula": "AuRhS2", "space_group": "C2/c", "property": "Bader charges", "method": {"name": "r²SCAN, with Bader's analysis of the density", "program": "our DFT code", "known_error": "In our tests on over 100 crystals, our DFT code's and VASP's mean charges of an element differed by 0.01 e in the median, and by about 0.3 e at most, in perchlorates, where our DFT code's match a calculation with all the electrons."}, "notes": ["A Bader charge is not an oxidation state: in a salt it's usually smaller, and in an alloy it also counts how the atoms share the space.", "Our own script averages the atoms' charges, and gives any maximum of the density on a bond between two like atoms of a non-metal or metalloid to those atoms.", "The values leave out spin–orbit coupling."], "caution": "The crystal's structure or ground state is in some doubt; see the notes after the results.", "structure": {"cell": {"a": 14.077, "b": 3.55, "c": 6.176, "beta": 106.69}, "sites": [["Au", "4a", 0, 0, 0], ["Rh", "4c", 0.25, 0.25, 0], ["S", "8f", 0.1614, 0.237, 0.6109]], "relaxed_in": "r²SCAN", "starting_structure": "a calculated one from the Alexandria database"}, "values": {"mean_charges_e": {"Au": 0.18, "Rh": 0.64, "S": -0.41}, "mean_basin_volumes_Å3": {"Au": 24.1, "Rh": 13.8, "S": 18.0}}, "ground_state": {"method": "r²SCAN", "program": "our DFT code", "energy_above_hull_meV_per_atom": 70, "magnetic_order": "none"}, "notes_on_the_results": {"notes": ["The remaining notes are on the crystal's structure and ground state.", "The crystal lies 70 meV per atom above another structure of this formula, one from OQMD in space group R-3m.", "In r²SCAN, a gap as narrow as this crystal's is often half the real one, or less."]}, "run_times": {"this_property": ["Our DFT code, r²SCAN single point with Bader charges (8 atoms, 288 k-points): 28 s on 4 vCPUs (Intel Xeon)."]}}